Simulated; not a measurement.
{"formula": "Hf2TaC3", "space_group": "Pnma", "property": "plasma frequency and Fermi velocity", "method": {"name": "r²SCAN", "program": "The DFT code and BoltzTraP2 26.3.1", "known_error": "In our tests on 28 metals, its plasma frequencies missed the measured ones by 13% in the median and were mostly too high, most of all in the magnets Fe and FeSn, at 1.7 and 2.6 times the measured."}, "notes": ["BoltzTraP2 interpolated the bands from 2205 irreducible k-points. The sums over the Fermi surface are at 300 K, without spin–orbit coupling. The plasma frequency is Drude's, unscreened. All electrons are taken to have one mean free path λ, which isn't calculated. Correlations that make electrons heavier are left out."], "structure": {"cell": {"a": 6.466, "b": 4.574, "c": 9.7}, "sites": [["Hf", "4c", 0.124, 0.25, 0.249], ["Hf", "4c", 0.1264, 0.25, 0.9169], ["Ta", "4c", 0.1247, 0.25, 0.5841], ["C", "4c", 0.37, 0.25, 0.4191], ["C", "4c", 0.3753, 0.25, 0.7502], ["C", "4c", 0.3791, 0.25, 0.081]], "relaxed_in": "r²SCAN", "starting_structure": "a calculated one from the Alexandria database"}, "values": {"plasma_frequency_eV": 5.05, "rms_fermi_velocity_1e5_m_per_s": 7.56, "resistivity_times_mean_free_path_1e-16_ohm_m2": 15.0, "lowest_plasma_frequency_eV": 4.84, "highest_plasma_frequency_eV": 5.36, "resistivity_times_mean_free_path_along_best_axis_1e-16_ohm_m2": 13.3, "resistivity_times_mean_free_path_along_worst_axis_1e-16_ohm_m2": 16.1}, "ground_state": {"method": "r²SCAN", "program": "dft", "energy_above_hull_meV_per_atom": 9, "magnetic_order": "none"}, "notes_on_the_results": {"notes": ["The plasma frequency is 5.36 eV along b, 4.95 along a and 4.84 along c, with a root mean square of 5.05. On their own k-mesh, these sums have 0.20 states per eV and atom at the Fermi level.", "The resistivity times λ is 13.3 × 10⁻¹⁶ Ω m² along b, 15.9 along a and 16.1 along c, with a harmonic mean of 15.0."]}, "run_times": {"this_property": ["r²SCAN single point with band energies, 11 runs (24 atoms, 168 k-points): from 19 s (bands at 54 k-points) to 89 s (bands at 320 k-points) on 16 vCPUs, summing to 10 min.", "BoltzTraP2, band interpolation and Boltzmann transport, 5 runs (24 atoms, 8 bands): from 7 s (54 irreducible k-points) to 32 s (2,205 irreducible k-points) on 4 vCPUs (AMD EPYC), summing to 62 s.", "Together these used 2.8 vCPU-hours."]}}